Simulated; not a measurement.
{"formula": "Ti2Zn3", "space_group": "P4/m", "property": "a calculation that gave no result", "of": {"calculation": "magnetocrystalline anisotropy", "settings": {"functional": "r2SCAN", "self-consistent": false}}, "method": {"name": "magnetocrystalline anisotropy, for the crystal as relaxed in r²SCAN", "program": "dft"}, "notes": ["The remaining notes are on the crystal's structure and ground state.", "r²SCAN can give a metal moments that are too large, or that the real one lacks, and can choose the wrong order."], "caution": "The crystal's structure or ground state is in some doubt; see the notes after the results.", "structure": {"cell": {"a": 6.232, "c": 3.896}, "sites": [["Ti", "4j", 0.2044, 0.3921, 0], ["Zn", "1a", 0, 0, 0], ["Zn", "1d", 0.5, 0.5, 0.5], ["Zn", "4k", 0.0948, 0.6999, 0.5]], "relaxed_in": "r²SCAN", "starting_structure": "a calculated one, made by putting other elements into a structure from the Materials Project or the Crystallography Open Database and relaxing it with the learned potential PET-OMat"}, "ground_state": {"method": "r²SCAN", "program": "dft", "energy_above_hull_meV_per_atom": 66, "magnetic_order": "antiferromagnetic"}, "notes_on_the_results": {"notes": ["The anisotropy is not settled, since the spins' response to spin–orbit coupling could not be solved.", "The remaining notes are on the crystal's structure and ground state.", "Another structure of this formula, one from Alexandria in space group I4/mmm, lies 33 meV per atom below the crystal."]}, "run_times": {"this_calculation": ["r²SCAN single point with force-theorem magnetic anisotropy, stopped by an error (20 atoms, 5×5×5 k-mesh, spin-polarised): 70 s on 16 vCPUs (Intel Xeon)."]}}